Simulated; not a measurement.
{"material": "amorphous Al₂Ba₂O₅ on monolayer MoS₂", "family": "amorphous insulators on monolayer channels", "design": {"channel": "MoS2", "host": "Al", "guest": "Ba", "share": 0.5, "nitrogen": 0}, "what": "one periodic stack of amorphous Al₂Ba₂O₅ and monolayer MoS₂, with two interfaces", "formula": "Al26Ba26Mo12H8O69S24", "method": "A stack is periodic, with one perfect trigonal prismatic sheet of 12 formula units between the two faces of a film of the insulator. The film was melted and quenched alone by the learned potential PET-MAD, with every mass set to 25 u, and four hydrogens on each face, which extra anions balance (two H₂O in an oxide). Restraints kept it within 21 Å, the anions apart, and each hydrogen on an anion near its face. That potential, with D3's dispersion, laid the sheet on the film and set the stack's height. Then r²SCAN+rVV10 relaxed its atoms for up to about eight steps at Γ, and r²SCAN at one other k-point lined up the sheet and the film's middle by the potentials at their atoms. The insulator's edges are medians over 6 cells of the glass alone, which PET-MAD quenched and r²SCAN relaxed. They are from PBE0 with 1/ε∞ of exact exchange, in one snapshot of PET-MAD's zero-point and 300 K vibrations. The sheet is cut from the 2H crystal, as r²SCAN+rVV10 relaxes that. Its edges are the free sheet's in HSE06, each moved as spin–orbit coupling moves r²SCAN's. The code is our DFT code, but for the crystal, the spin–orbit shifts and the glass's ε∞, which are VASP's.", "check_against_measurements": {"summary": "This method failed its check, against 20 barriers for holes by photoemission on MoS₂ and WS₂ of one or more layers. A change of insulator was 1.31 eV off (root mean square), where 0.5 was allowed and predicting no change gives 1.28. The values were 1.0 eV off, and the worst, one each of TiO₂ and ZnO, 2.5 eV. Three changes of channel on silica were 0.95 eV off, against 0.57. Six conduction edges by internal photoemission were from 0.4 eV too low to 1.4 eV too high. These figures are from before hydrogen was tethered to the anions in the melt. The channel's gap, which the barrier for electrons subtracts, is unchecked, as are the density, the permittivity and the bonds.", "properties": {}}, "caveats": ["The barriers rest on the dipoles of the film's faces, which the potential and the assumed amount of hydrogen set, and the standard errors leave that out. The potential feels no long-range field, and nothing keeps a film unpolarised. So a stack's barriers are for the film's middle, between faces whose own can differ by 2 eV. An insulator that is grown on a sheet may meet it quite differently, and its screening of the sheet's gap isn't included.", "A stack has a gap if r²SCAN gives it over 0.3 eV at its one k-point. The others are averaged in, and the mean is unsound if they are the majority.", "By our own rule, a cell is partly crystallised if its cations' strongest Bragg peak is over half a perfect crystal's. Glassy ones have 0.15 to 0.4 of it, and some lie between.", "The hybrid's gaps of these glasses can miss those of real films by about 2 eV either way. Silica's is 9.9 eV against a measured 8.9 (Afanas'ev and Stesmans, 2000).", "The quick quench leaves defects in some films, such as molecules of water, or silicon with under four anions."], "against_photoemission": "This very pair wasn't compared. In the check's Al₂O₃ on monolayer MoS₂, the insulator's conduction edge over the channel's valence edge is 0.31 eV above one group's measured value, and the barrier for holes is 0.61 eV below one group's measured value. In the check's Al₂O₃ on multilayer MoS₂, the barrier for holes is within 0.1 eV of the median of 2 series of measurements (whose values span 0.0 eV). In the check's Al₀.₅₇Hf₀.₄₃O₁.₇₂ on multilayer MoS₂, the barrier for holes is 0.18 eV below one group's measured value. In the check's Al₀.₇₁Hf₀.₂₉O₁.₆₅ on multilayer MoS₂, the barrier for holes is 0.25 eV below one group's measured value. This design may miss by another amount.", "this_stack": {"electron_barrier_ev": 3.534, "hole_barrier_ev": -0.07, "r2scan_gap_at_one_k_point_ev": 0.718}, "mean_of_all_stacks": {"electron_barrier_ev": null, "hole_barrier_ev": null, "percent_with_a_gap": 31.25}, "partly_crystallised": false, "strongest_bragg_peak_of_the_cations": 0.202, "closest_pair_across_without_hydrogen": {"atoms": "S–O", "angstrom": 2.42}, "hydrogens_on_no_anion": 0, "oxygens_with_two_or_more_hydrogens": 0, "quench_ps": 15.0, "structure_from_learned_potential": {"lattice_angstrom": [[11.0, 0.0, 0.0], [-5.5, 9.526, 0.0], [0.0, 0.0, 27.383]], "sites_fractional": [["Mo", 0.171, 0.6694, 0.0541], ["S", 0.8392, 0.3374, 0.9969], ["S", 0.84, 0.3374, 0.1096], ["Mo", 0.338, 0.0031, 0.054], ["S", 0.0051, 0.6706, 0.9977], ["S", 0.0045, 0.6698, 0.1112], ["Mo", 0.1699, 0.1704, 0.0544], ["S", 0.8364, 0.8353, 0.9981], ["S", 0.838, 0.8369, 0.1117], ["Mo", 0.3382, 0.5062, 0.0545], ["S", 0.005, 0.1703, 0.9974], ["S", 0.0056, 0.1717, 0.111], ["Mo", 0.5058, 0.8366, 0.0543], ["S", 0.1724, 0.5045, 0.9972], ["S", 0.1709, 0.5048, 0.1111], ["Mo", 0.5061, 0.3388, 0.0538], ["S", 0.17, 0.0028, 0.9984], ["S", 0.1707, 0.003, 0.1105], ["Mo", 0.6706, 0.6699, 0.0551], ["S", 0.3376, 0.339, 0.9983], ["S", 0.3387, 0.3381, 0.1104], ["Mo", 0.8382, 0.0037, 0.0546], ["S", 0.5056, 0.6707, 0.9978], ["S", 0.5045, 0.6713, 0.1116], ["Mo", 0.6725, 0.1699, 0.0534], ["S", 0.3389, 0.8368, 0.9976], ["S", 0.3383, 0.8366, 0.1105], ["Mo", 0.8379, 0.504, 0.0541], ["S", 0.505, 0.1707, 0.9971], ["S", 0.5047, 0.1709, 0.1096], ["Mo", 0.0031, 0.8355, 0.0546], ["S", 0.6717, 0.5056, 0.9974], ["S", 0.6714, 0.503, 0.1115], ["Mo", 0.0065, 0.3376, 0.0538], ["S", 0.6721, 0.003, 0.9976], ["S", 0.6709, 0.0044, 0.1108], ["O", 0.2643, 0.3287, 0.375], ["Al", 0.7197, 0.5723, 0.8646], ["O", 0.8517, 0.8084, 0.6021], ["O", 0.1038, 0.2535, 0.6688], ["Ba", 0.871, 0.6281, 0.2737], ["O", 0.448, 0.2545, 0.8082], ["O", 0.7441, 0.1213, 0.5412], ["O", 0.2508, 0.8435, 0.6895], ["O", 0.9528, 0.0401, 0.429], ["O", 0.6933, 0.2231, 0.8253], ["Al", 0.4216, 0.8898, 0.494], ["Ba", 0.6613, 0.7763, 0.5261], ["Al", 0.3209, 0.297, 0.7841], ["O", 0.1072, 0.3875, 0.5549], ["Al", 0.6979, 0.1825, 0.4876], ["O", 0.1519, 0.5459, 0.6773], ["O", 0.2415, 0.8088, 0.4848], ["O", 0.3778, 0.7498, 0.3076], ["O", 0.5658, 0.1313, 0.6155], ["Al", 0.8119, 0.719, 0.6581], ["O", 0.5292, 0.3471, 0.2639], ["O", 0.7469, 0.3635, 0.4922], ["O", 0.3871, 0.3375, 0.6325], ["Ba", 0.0464, 0.5539, 0.4951], ["Ba", 0.7985, 0.3807, 0.6079], ["O", 0.2491, 0.375, 0.238], ["Ba", 0.4659, 0.3669, 0.4329], ["Ba", 0.6395, 0.0816, 0.7028], ["Al", 0.5915, 0.3215, 0.3202], ["O", 0.9745, 0.773, 0.6859], ["Al", 0.1813, 0.3604, 0.502], ["O", 0.1655, 0.4984, 0.8515], ["O", 0.3576, 0.4717, 0.7814], ["Ba", 0.9781, 0.2396, 0.851], ["O", 0.5876, 0.4204, 0.5611], ["Ba", 0.6443, 0.9295, 0.2738], ["O", 0.9925, 0.9813, 0.8886], ["O", 0.2056, 0.9087, 0.8702], ["O", 0.0735, 0.3502, 0.4536], ["O", 0.6517, 0.6865, 0.8623], ["O", 0.2541, 0.8431, 0.3785], ["O", 0.256, 0.6671, 0.7686], ["Al", 0.248, 0.2233, 0.6696], ["O", 0.7519, 0.9806, 0.3562], ["Ba", 0.3218, 0.1678, 0.2199], ["O", 0.2383, 0.5713, 0.3943], ["O", 0.1038, 0.9278, 0.2604], ["Ba", 0.1922, 0.0783, 0.3517], ["O", 0.4894, 0.9417, 0.7888], ["Ba", 0.7795, 0.7445, 0.4008], ["O", 0.8817, 0.6119, 0.5449], ["O", 0.7214, 0.7851, 0.6935], ["Al", 0.5973, 0.7803, 0.6514], ["Ba", 0.013, 0.3595, 0.2696], ["O", 0.7756, 0.0307, 0.7883], ["Ba", 0.3204, 0.7585, 0.8688], ["O", 0.6096, 0.9564, 0.8786], ["Al", 0.6442, 0.0452, 0.8205], ["Al", 0.0702, 0.0421, 0.4729], ["O", 0.9875, 0.272, 0.362], ["Ba", 0.2862, 0.9841, 0.7721], ["O", 0.7295, 0.5083, 0.8062], ["Al", 0.0309, 0.8592, 0.8582], ["Ba", 0.3598, 0.1285, 0.5664], ["O", 0.7641, 0.1661, 0.4313], ["Al", 0.6054, 0.0195, 0.583], ["Al", 0.8677, 0.1147, 0.3961], ["O", 0.4834, 0.8062, 0.4548], ["Ba", 0.2872, 0.6108, 0.5943], ["O", 0.6158, 0.4026, 0.8882], ["Al", 0.1343, 0.8712, 0.6524], ["O", 0.1788, 0.0505, 0.6456], ["Ba", 0.3121, 0.1766, 0.8926], ["O", 0.1767, 0.998, 0.4385], ["O", 0.6816, 0.7208, 0.2516], ["O", 0.7158, 0.267, 0.3099], ["O", 0.9184, 0.4916, 0.2192], ["O", 0.5386, 0.6381, 0.6096], ["O", 0.4571, 0.2032, 0.3592], ["O", 0.2773, 0.2011, 0.7301], ["O", 0.3405, 0.5185, 0.4864], ["O", 0.4674, 0.87, 0.5542], ["Al", 0.2335, 0.6907, 0.3487], ["Ba", 0.6823, 0.2576, 0.215], ["Al", 0.0485, 0.3646, 0.6958], ["O", 0.1833, 0.2009, 0.5057], ["Al", 0.1598, 0.8313, 0.4324], ["Al", 0.6215, 0.3324, 0.8292], ["Ba", 0.968, 0.1165, 0.5881], ["O", 0.1762, 0.1963, 0.8228], ["O", 0.8339, 0.1286, 0.2202], ["O", 0.4361, 0.0176, 0.2246], ["Al", 0.968, 0.7913, 0.5615], ["O", 0.684, 0.4909, 0.3493], ["Al", 0.7201, 0.499, 0.5161], ["O", 0.1227, 0.8198, 0.5911], ["Al", 0.5494, 0.48, 0.6161], ["Al", 0.28, 0.705, 0.7056], ["O", 0.6766, 0.9473, 0.6241], ["Ba", 0.9735, 0.0173, 0.7446], ["Al", 0.211, 0.4965, 0.7906], ["O", 0.9914, 0.6851, 0.4265], ["O", 0.5111, 0.0741, 0.4839], ["O", 0.9008, 0.6857, 0.8865], ["Ba", 0.4502, 0.528, 0.3085], ["Ba", 0.9463, 0.5913, 0.7535], ["Ba", 0.5694, 0.7245, 0.7731], ["O", 0.0036, 0.8353, 0.7962], ["O", 0.9763, 0.9159, 0.5185], ["O", 0.6767, 0.5904, 0.4757], ["O", 0.7034, 0.5355, 0.6526], ["Al", 0.3973, 0.6315, 0.4335], ["O", 0.4508, 0.7537, 0.6856], ["O", 0.514, 0.6112, 0.3972], ["O", 0.8717, 0.297, 0.6803], ["Ba", 0.2439, 0.7819, 0.2348], ["Ba", 0.8668, 0.4288, 0.3866], ["O", 0.0754, 0.5983, 0.3166], ["O", 0.0614, 0.3666, 0.7602], ["Al", 0.1444, 0.3754, 0.395], ["Ba", 0.5284, 0.0145, 0.3801], ["H", 0.2725, 0.4122, 0.2054], ["H", 0.6595, 0.6869, 0.2185], ["H", 0.8694, 0.1105, 0.1907], ["H", 0.0275, 0.9334, 0.2453], ["H", 0.9437, 0.9462, 0.919], ["H", 0.6906, 0.773, 0.8803], ["H", 0.6406, 0.0046, 0.9092], ["H", 0.9274, 0.6638, 0.9175]]}, "structure_after_r2scan": {"lattice_angstrom": [[11.0, 0.0, 0.0], [-5.5, 9.526, 0.0], [0.0, 0.0, 27.383]], "sites_fractional": [["Mo", 0.1626, 0.707, 0.0578], ["S", 0.8305, 0.3752, 0.0003], ["S", 0.8353, 0.3804, 0.1181], ["Mo", 0.3286, 0.0385, 0.0571], ["S", 0.9948, 0.7044, 0.0014], ["S", 0.9949, 0.7058, 0.1158], ["Mo", 0.1625, 0.2075, 0.0569], ["S", 0.8274, 0.8725, 0.0007], ["S", 0.8287, 0.8733, 0.1149], ["Mo", 0.3285, 0.5408, 0.0574], ["S", 0.9947, 0.208, 0.0005], ["S", 0.9967, 0.207, 0.1146], ["Mo", 0.4945, 0.8731, 0.0575], ["S", 0.1606, 0.54, 0.0008], ["S", 0.1623, 0.5407, 0.1157], ["Mo", 0.4963, 0.3745, 0.0565], ["S", 0.1605, 0.038, 0.0006], ["S", 0.1609, 0.0386, 0.1136], ["Mo", 0.662, 0.7066, 0.0579], ["S", 0.3289, 0.375, 0.9999], ["S", 0.3295, 0.3736, 0.1138], ["Mo", 0.8291, 0.0404, 0.0576], ["S", 0.4955, 0.7068, 0.0003], ["S", 0.4947, 0.7067, 0.1151], ["Mo", 0.666, 0.2106, 0.0575], ["S", 0.3286, 0.8722, 1.0], ["S", 0.33, 0.875, 0.1148], ["Mo", 0.8287, 0.5381, 0.0586], ["S", 0.4977, 0.2068, 0.0004], ["S", 0.4941, 0.2075, 0.1137], ["Mo", 0.9939, 0.8716, 0.0574], ["S", 0.664, 0.5414, 0.0005], ["S", 0.6608, 0.5387, 0.1151], ["Mo", 0.9939, 0.3744, 0.0586], ["S", 0.6627, 0.0417, 0.001], ["S", 0.6618, 0.0399, 0.1144], ["O", 0.265, 0.3122, 0.3733], ["Al", 0.7289, 0.5714, 0.865], ["O", 0.8574, 0.8023, 0.6013], ["O", 0.1121, 0.2503, 0.6706], ["Ba", 0.8567, 0.5943, 0.2684], ["O", 0.4568, 0.2557, 0.8117], ["O", 0.747, 0.1075, 0.5405], ["O", 0.2569, 0.8408, 0.6898], ["O", 0.9576, 0.028, 0.4262], ["O", 0.6965, 0.2129, 0.8305], ["Al", 0.423, 0.8743, 0.4944], ["Ba", 0.6686, 0.7691, 0.5244], ["Al", 0.3305, 0.2945, 0.784], ["O", 0.1083, 0.3657, 0.5528], ["Al", 0.7008, 0.1689, 0.4872], ["O", 0.1535, 0.5395, 0.677], ["O", 0.2444, 0.7944, 0.4826], ["O", 0.378, 0.7405, 0.3031], ["O", 0.5681, 0.1205, 0.6138], ["Al", 0.8184, 0.7125, 0.6572], ["O", 0.515, 0.3204, 0.2635], ["O", 0.7512, 0.351, 0.4916], ["O", 0.3925, 0.3389, 0.6319], ["Ba", 0.053, 0.543, 0.4979], ["Ba", 0.8028, 0.3666, 0.6063], ["O", 0.2394, 0.3697, 0.2377], ["Ba", 0.4666, 0.3536, 0.4341], ["Ba", 0.6374, 0.0756, 0.7019], ["Al", 0.5942, 0.3111, 0.3188], ["O", 0.9816, 0.7725, 0.6856], ["Al", 0.1803, 0.3434, 0.4985], ["O", 0.1784, 0.4978, 0.8517], ["O", 0.3628, 0.4675, 0.7801], ["Ba", 0.9806, 0.2348, 0.8473], ["O", 0.5946, 0.4093, 0.5611], ["Ba", 0.6474, 0.8983, 0.2753], ["O", 0.9965, 0.983, 0.8881], ["O", 0.2141, 0.9146, 0.8728], ["O", 0.0736, 0.3409, 0.4506], ["O", 0.6549, 0.6806, 0.8615], ["O", 0.2511, 0.8257, 0.3751], ["O", 0.2618, 0.6638, 0.7677], ["Al", 0.2573, 0.2216, 0.6699], ["O", 0.7541, 0.9675, 0.3547], ["Ba", 0.2968, 0.1579, 0.2217], ["O", 0.2427, 0.5573, 0.3888], ["O", 0.0927, 0.9025, 0.2606], ["Ba", 0.2009, 0.0622, 0.3514], ["O", 0.4917, 0.9316, 0.7926], ["Ba", 0.7857, 0.7293, 0.4002], ["O", 0.8868, 0.6033, 0.5446], ["O", 0.7277, 0.7783, 0.6932], ["Al", 0.6042, 0.7744, 0.651], ["Ba", 0.997, 0.3378, 0.2688], ["O", 0.7801, 0.0255, 0.7874], ["Ba", 0.3287, 0.7588, 0.8671], ["O", 0.6262, 0.9472, 0.8797], ["Al", 0.6504, 0.0368, 0.8216], ["Al", 0.0724, 0.0274, 0.4705], ["O", 0.987, 0.2585, 0.3597], ["Ba", 0.2944, 0.9825, 0.7725], ["O", 0.742, 0.5014, 0.8084], ["Al", 0.0401, 0.8631, 0.8584], ["Ba", 0.363, 0.1206, 0.5655], ["O", 0.7653, 0.15, 0.4306], ["Al", 0.6071, 0.0068, 0.5823], ["Al", 0.8705, 0.1013, 0.3947], ["O", 0.4836, 0.7916, 0.4537], ["Ba", 0.2958, 0.5736, 0.5962], ["O", 0.6288, 0.4041, 0.8914], ["Al", 0.1415, 0.8692, 0.6518], ["O", 0.1858, 0.0488, 0.6459], ["Ba", 0.3146, 0.1824, 0.8934], ["O", 0.1738, 0.9767, 0.436], ["O", 0.6816, 0.694, 0.2497], ["O", 0.731, 0.277, 0.3019], ["O", 0.9113, 0.4761, 0.1991], ["O", 0.553, 0.6329, 0.6092], ["O", 0.4724, 0.1907, 0.3603], ["O", 0.2954, 0.2006, 0.7297], ["O", 0.3396, 0.5018, 0.4832], ["O", 0.4712, 0.8534, 0.554], ["Al", 0.2321, 0.6758, 0.3442], ["Ba", 0.6586, 0.2199, 0.2136], ["Al", 0.0513, 0.3582, 0.6964], ["O", 0.1909, 0.1886, 0.5006], ["Al", 0.1599, 0.8115, 0.4303], ["Al", 0.6308, 0.3279, 0.8328], ["Ba", 0.9696, 0.1032, 0.5894], ["O", 0.1831, 0.1911, 0.8214], ["O", 0.8222, 0.1026, 0.2199], ["O", 0.4089, 0.0091, 0.2091], ["Al", 0.9726, 0.7839, 0.5606], ["O", 0.6867, 0.4827, 0.3454], ["Al", 0.726, 0.4885, 0.5155], ["O", 0.1292, 0.8208, 0.5903], ["Al", 0.5606, 0.4735, 0.6158], ["Al", 0.2845, 0.7001, 0.7041], ["O", 0.6828, 0.9419, 0.6246], ["Ba", 0.9776, 0.0082, 0.7419], ["Al", 0.2181, 0.4941, 0.7902], ["O", 0.9929, 0.6634, 0.4256], ["O", 0.5139, 0.0591, 0.4839], ["O", 0.9086, 0.6909, 0.887], ["Ba", 0.4448, 0.5108, 0.3103], ["Ba", 0.957, 0.5925, 0.7524], ["Ba", 0.573, 0.7216, 0.7721], ["O", 0.0154, 0.8346, 0.7964], ["O", 0.9772, 0.905, 0.5167], ["O", 0.68, 0.5769, 0.4747], ["O", 0.7137, 0.5276, 0.6525], ["Al", 0.3985, 0.6178, 0.4315], ["O", 0.4551, 0.7445, 0.6845], ["O", 0.5175, 0.599, 0.3959], ["O", 0.8743, 0.2845, 0.68], ["Ba", 0.2341, 0.7639, 0.2324], ["Ba", 0.8648, 0.4134, 0.3884], ["O", 0.0766, 0.5857, 0.3095], ["O", 0.0645, 0.3654, 0.761], ["Al", 0.1454, 0.3612, 0.3924], ["Ba", 0.5267, 0.9914, 0.3823], ["H", 0.2716, 0.4225, 0.2078], ["H", 0.6521, 0.6573, 0.2171], ["H", 0.8646, 0.0863, 0.192], ["H", 0.0114, 0.9029, 0.2474], ["H", 0.9266, 0.9382, 0.9131], ["H", 0.6891, 0.7695, 0.8777], ["H", 0.6486, 0.9997, 0.9097], ["H", 0.9378, 0.6668, 0.9169]]}, "definitions": "The barrier for holes is the channel's valence edge less the insulator's, and that for electrons is the insulator's conduction edge less the channel's. By our own rule, the glass's valence edge passes over one filled level for every 20 anions, which in oxides usually puts it 0.2 to 0.7 eV under the highest, and with nitrogen can put it further. Its conduction edge passes over up to as many empty levels that are spread over fewer than ten atoms.", "notes_on_the_results": {"why_null": "Most of this design's stacks have no gap, so charge can cross their interfaces and pin the line-up. The mean barriers are left null, as are those of each stack with no gap."}, "run_times": ["r²SCAN and HSE06 on the channel in our DFT code, 2 runs (3 to 12 atoms): 8 to 30 s each on 16 vCPUs (AMD EPYC, Intel Xeon).", "melt, quench and vibrations of the glass with PET-MAD, 6 runs (108 atoms): 2,791 to 3,076 s each on 4 vCPUs (AMD EPYC).", "r²SCAN relaxation of the glass in our DFT code, 6 runs (108 atoms): 156 to 1,293 s each on 16 vCPUs (AMD EPYC, Intel Xeon).", "levels of the glass in our DFT code, once with HSE06 and twice with dielectric-dependent PBE0, 6 runs (108 atoms): 213 to 535 s each on 16 vCPUs (AMD EPYC, Intel Xeon).", "melt and quench of the film with PET-MAD, 16 runs (129 atoms): 1,445 to 2,740 s each on 4 vCPUs (AMD EPYC, Intel Xeon).", "relaxation of the sheet on the film with PET-MAD and D3, 16 runs (165 atoms): 342 to 574 s each on 4 vCPUs (AMD EPYC).", "r²SCAN+rVV10 relaxation of the stack in our DFT code, 16 runs (165 atoms): 87 to 425 s each on 16 vCPUs (AMD EPYC, Intel Xeon)."]}